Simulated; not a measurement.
{"formula": "Sb2O3", "space_group": "P2_12_12_1", "property": "Mössbauer parameters", "of": {"nucleus": "121Sb"}, "method": {"name": "r²SCAN", "program": "dft", "known_error": "In our tests its isomer shifts missed 16 measured ones by 0.5 mm/s on average, and its quadrupole couplings missed 83 measured ones of various elements, three of them Sb's, by 10% in the median."}, "notes": ["The parameters are for atoms at rest. Velocities are for the γ ray of 37.13 keV. The coupling is eQVzz, for the ground level's tabulated quadrupole moment Q of −543 mb (Stone, IAEA, INDC(NDS)-0833, 2021). A site's number counts its element's sites in the structure's order.", "The isomer shift is against InSb, from the density at the nucleus by a straight line that is fitted to the measured shifts of 16 sites. In our tests that line put InSb itself at +0.47 mm/s, and not at zero. How well it ranks similar crystals hasn't been tested.", "Spin–orbit coupling is left out, which can move the gradients at and beside Sb. In our tests it moved some heavy elements' by next to nothing, and Bi's in Bi₂Se₃ by over half.", "The remaining notes are on the crystal's structure and ground state.", "The measured crystal that matches it was made under high pressure, and may be only metastable at normal pressure.", "A real form can lie above another if it is made at high pressure or temperature. DFT can also misrank two forms, as r²SCAN puts rutile above anatase, and hcp Co above bcc.", "The gap in r²SCAN is typically 20 to 30% too narrow, by our tests."], "values": {"sites": {"Sb1": {"isomer_shift_mm_per_s": -4.04, "quadrupole_coupling_mm_per_s": 15.6, "Vzz_1e21_V_per_m2": -35.6, "asymmetry": 0.18, "Vzz_axis": "at 53° to its shortest bond (to O)"}, "Sb2": {"isomer_shift_mm_per_s": -3.47, "quadrupole_coupling_mm_per_s": 15.63, "Vzz_1e21_V_per_m2": -35.7, "asymmetry": 0.13, "Vzz_axis": "at 56° to its shortest bond (to O)"}, "Sb3": {"isomer_shift_mm_per_s": -3.53, "quadrupole_coupling_mm_per_s": 15.83, "Vzz_1e21_V_per_m2": -36.1, "asymmetry": 0.17, "Vzz_axis": "at 51° to its shortest bond (to O)"}, "Sb4": {"isomer_shift_mm_per_s": -3.51, "quadrupole_coupling_mm_per_s": 16.75, "Vzz_1e21_V_per_m2": -38.2, "asymmetry": 0.02, "Vzz_axis": "at 51° to its shortest bond (to O)"}}, "mean_isomer_shift_mm_per_s": -3.64}, "structure": {"cell": {"a": 7.612, "b": 7.719, "c": 11.809}, "sites": [["Sb", "4a", 0.0079, 0.0119, 0.243], ["Sb", "4a", 0.0377, 0.566, 0.7617], ["Sb", "4a", 0.2312, 0.2421, 0.0168], ["Sb", "4a", 0.222, 0.2904, 0.4851], ["O", "4a", 0.0146, 0.3598, 0.3922], ["O", "4a", 0.0654, 0.6848, 0.614], ["O", "4a", 0.0613, 0.2188, 0.1432], ["O", "4a", 0.1358, 0.7649, 0.8504], ["O", "4a", 0.1556, 0.4831, 0.9905], ["O", "4a", 0.2555, 0.4275, 0.7474]], "relaxed_in": "r²SCAN", "starting_structure": "a calculated one from the Materials Project"}, "ground_state": {"method": "r²SCAN", "program": "dft", "energy_above_hull_meV_per_atom": 33, "magnetic_order": "none"}, "notes_on_the_results": {"notes": ["By Löwdin's projections, Sb2's valence shell holds 1.69 s and 1.91 p electrons, of which the p orbital along the axis of Vzz holds 0.88 electrons, and the two across it 0.52 each on average; Sb3's valence shell holds 1.69 s and 1.90 p electrons, of which the p orbital along the axis of Vzz holds 0.86 electrons, and the two across it 0.52 each on average; Sb4's valence shell holds 1.69 s and 1.91 p electrons, of which the p orbital along the axis of Vzz holds 0.87 electrons, and the two across it 0.52 each on average. These counts move charge from anions to cations, so they compare only between sites with like neighbours, and to about 0.03 electron. In our tests such counts followed large changes of a gradient, but not always those of about 10%. In a few test crystals an s electron was worth about −19 mm/s of shift, and a p electron +1.", "The remaining notes are on the crystal's structure and ground state.", "The crystal lies 33 meV per atom above another structure of this formula, a measured one (COD 9007609) in space group Fd-3m, made of separate Sb₄O₆ molecules."]}, "run_times": {"this_property": ["r²SCAN single point with electric field gradients (40 atoms, 72 k-points): 41 s on 16 vCPUs (AMD EPYC).", "r²SCAN single point (40 atoms, 72 k-points): 63 s on 16 vCPUs (AMD EPYC).", "Together these used 28 vCPU-minutes."]}}